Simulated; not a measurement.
{"formula": "CaTiSiO5", "space_group": "C2/c", "property": "the elastic constants, and the bulk, shear and Young's moduli", "method": {"name": "small strains, starting from the crystal as relaxed in vdW-DF2", "program": "VASP 6.6.1", "run_in": "vdW-DF2", "as_run": ["VASP strained the relaxed crystal, in vdW-DF2."], "by_quantity": ["bulk modulus: vdW-DF2, Hill's mean"], "in_general": "The cell is strained slightly along each independent direction, its atoms are relaxed, and the elastic constants are read from the stresses, in the ground state's own method and magnetic order. The moduli are Hill's means for a dense polycrystal at 0 K. They say how a perfect crystal gives at first, and nothing of when it yields or breaks. Our DFT code, VASP or ABINIT gives the forces and stresses, and our own scripts fit the constants to them. Outside our DFT code they also relax the atoms, and they correct VASP's stress for its cutoff."}, "notes": ["VASP strained the relaxed crystal, in vdW-DF2."], "values": {"bulk_modulus_in_GPa": 121, "shear_modulus_in_GPa": 70, "Young's_modulus_in_GPa": 176}, "structure": {"cell": {"a": 6.707, "b": 8.871, "c": 7.176, "beta": 114.03}, "sites": [["Ca", "4e", 0, 0.3281, 0.25], ["Ti", "4a", 0, 0, 0], ["Si", "4e", 0, 0.6797, 0.25], ["O", "4e", 0, 0.0693, 0.25], ["O", "8f", 0.0995, 0.2143, 0.6166], ["O", "8f", 0.1848, 0.4368, 0.9083]], "relaxed_in": "vdW-DF2", "starting_structure": "a calculated one from the Materials Project"}, "notes_on_the_results": {"notes": ["Elastic constants in GPa (atoms relaxed under strains of about 1%, x along a and y in the plane of a and b): C₁₁ = 180, C₁₂ = 71.6, C₁₃ = 59.6, C₂₂ = 291, C₂₃ = 80.1, C₃₃ = 231, C₄₄ = 53.1, C₅₅ = 95.2, C₆₆ = 66.6, C₁₅ = 38.3, C₂₅ = 7.5, C₃₅ = −15.5, C₄₆ = 20.7.", "A polycrystal, by Hill's mean: bulk modulus 121 GPa, shear modulus 69.9 GPa, Young's modulus 176 GPa, Poisson's ratio 0.26."]}, "run_times": {"this_calculation": ["The learned potential PET-OMat, finite-difference Hessian to precondition DFT's relaxation, 9 runs (16 atoms): 11 to 13 s each on 4 vCPUs (AMD EPYC), summing to 1.8 min.", "VASP, vdW-DF2 relaxation in a fixed cell for the elastic constants, 9 runs (16 atoms, 96 k-points): from 3.0 min (2 steps) to 5.2 min (3 steps) on 32 vCPUs, summing to 36 min.", "Together these used 19 vCPU-hours."]}}